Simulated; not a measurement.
{"formula": "KFeNp2S4", "space_group": "Cmcm", "property": "altermagnetism and spin splitting", "method": {"name": "r²SCAN", "program": "dft", "known_error": "Its classing of a given order agreed with a second analysis for all 137 antiferromagnets in our tests, so it is as sure as the calculated order and structure."}, "notes": ["These values belong to the calculated collinear order, which may well not be the real one, and another order would have others.", "In the calculated order, spins are opposed in all of the Fe–Np pairs at 3.31 Å and in none of the Fe–Fe pairs at 4.01 Å. The real crystal's pattern can be another.", "The values leave out spin–orbit coupling.", "The remaining notes are on the crystal's structure and ground state.", "A partly filled 5f shell has several states in r²SCAN, and a calculation can end in one that is up to 0.1 eV per atom above the lowest, with another gap and another ranking of the magnetic orders.", "The moments on neptunium are the spins alone, without the orbital moment, which opposes the spin and is usually as large or larger. The real moments on neptunium, and their order, may be quite different, or they may vanish.", "r²SCAN puts the filled 5f levels of neptunium too high and the empty ones too low, so the real gap may be much wider than r²SCAN's.", "With spin–orbit coupling a gap in r²SCAN is usually too narrow, so it needn't be nearer the real one than the gap without.", "r²SCAN can choose the wrong magnetic order, or give one to a crystal that really has none.", "r²SCAN puts the magnetic metals Cr, Fe and Co too low in energy beside many of their compounds, so this crystal's energy above the hull may be too high."], "values": {"is_altermagnet": false, "largest_spin_moment_within_a_sphere_μB": 3.59}, "structure": {"cell": {"a": 4.009, "b": 13.907, "c": 13.704}, "sites": [["K", "4c", 0, 0.1092, 0.25], ["Fe", "4c", 0, 0.8442, 0.25], ["Np", "8f", 0, 0.3665, 0.0596], ["S", "4a", 0, 0, 0], ["S", "4c", 0, 0.4354, 0.25], ["S", "8f", 0, 0.2604, 0.6156]], "relaxed_in": "r²SCAN", "starting_structure": "a calculated one from the Alexandria database"}, "ground_state": {"method": "r²SCAN", "program": "dft", "energy_above_hull_meV_per_atom": 59, "magnetic_order": "antiferromagnetic"}, "notes_on_the_results": {"notes": ["It isn't an altermagnet, since a translation takes one spin's atoms to the other's, which makes the two spins' bands the same at every k-point. None of the orders that were searched is one."]}}